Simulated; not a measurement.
{"step": "cyclo[CCHCH(O)CHCH]* → cyclo[CCCH(O)CHCH]* + H*", "face": "Mo(321)", "about": "Part of a network of reactions for the thermal atomic layer deposition of Mo on itself. The slab was cut from the crystal at rev-vdW-DF2's lattice (a = 3.149 Å), and is 8.2 Å thick, with its lowest 45% of atoms held. It has narrow (110) terraces, between close-packed steps. In rev-vdW-DF2's tests of this slab with Cl, CO and an adatom, a finer k-mesh than the energies' moved an energy of adsorption by up to 0.02 eV (0.9%), a wider cell (where the site was the same) by 0.010 eV (0.5%), and more held layers by 0.007 eV (0.4%), where the percentages are of those energies' mean size.", "method": "Plane-wave PAW DFT in our DFT code. rev-vdW-DF2 made the structures and vibrations, from starts that learned potentials proposed, and r²SCAN+rVV10, optB88-vdW and RPBE are single points on those structures. optB88-vdW is close kin to rev-vdW-DF2, so their agreement shows little, and RPBE has no dispersion, so it binds large fragments too weakly. A star marks what is adsorbed. Each fragment is alone in its cell on a clean face, where a film that grows is crowded and rough. Energies are electronic, with no zero-point energy unless they say so. The slab is Mo66, with its lowest 30 atoms held, in a cell of 1.11 nm² by 25 Å, with a dipole correction. Its k-mesh is 2×2 shifted for structures and 3×3 for energies, which are extrapolated from a Gaussian smearing of 0.2 eV. Each energy had a search for lower electronic states. rev-vdW-DF2's also tested for a magnet, and the other methods have spin only where it found one. Wavenumbers are with the slab held still, so by the reduced mass the stretch of a bond to one of its atoms is too low, by up to about half where that atom is much the lighter. Reactants and products are each at their lowest found, and apart, from runs that aren't among those timed here. Atoms count as bonded within 1.22 times the sum of their covalent radii plus 0.1 Å, and hollows of different stacking aren't told apart.", "search": "The learned potential PET-MAD began 18 scans and 40 guesses with the bonds half made, and refined the lowest, which it also tried at 24 other places. Another learned potential climbed from 32 copies of the lowest tops. DFT tried 3 of the lowest paths, and a lower one may exist. Moves between sites and conformers are taken to be faster than the step. One calculator jumped between all these structures, which is the likely cause of any warning on its trajectory's energy.", "known_errors": ["Against 15 barriers of small molecules on Ru, Rh, Ir and NiAl, derived from measurements (three are those of functionals that match molecular beams, one of them RPBE), the mean absolute error was 0.41 eV (46% of the mean size) in rev-vdW-DF2, 0.50 (55%) in r²SCAN+rVV10, 0.35 (39%) in optB88-vdW and 0.16 (18%) in RPBE. On average rev-vdW-DF2 put the 7 from the gas 0.56 eV (77%) too low, the 5 splittings on the surface 0.29 eV (31%) too low and the 3 recombinations 0.28 eV (22%) too high. In rev-vdW-DF2, 29 differences between them of over 0.2 eV (0.87 on average) were 58% off, and 86% had the right sign. So rev-vdW-DF2 missed our pass mark (0.2 eV and 25%, with differences under 50% off and 85% right in sign). RPBE met it. Trends between faces are barely tested. No measured case had a halogen, a precursor or a large ligand, or was on Mo or a silicide.", "A random 162 steps were searched again on PET-MAD alone, about three times as hard and from another seed. In rev-vdW-DF2 its top was over 0.1 eV lower (about 14% of a typical barrier) in 24, and that much higher in 11. Only 10 of the lower ones were converged saddles that lead to the products, and those were at most 0.5 eV lower.", "As a test of the program alone, VASP made r²SCAN+rVV10 single points on the same structures for 1099 steps of smaller fragments without spin. Its barriers differed from our DFT code's by a mean 0.004 eV (0.6% of their mean size), and by at most 0.03."], "outcome": "The top is a saddle that was converged on DFT's forces, with a negative curvature along its mode. DFT relaxations from its two sides gave the structures before and after it. Those could stop at 0.05 eV/Å, so either may be a shelf and no true minimum.", "top_above_the_reactants_eV": {"rev-vdW-DF2": 0.32, "r²SCAN+rVV10": 0.32, "optB88-vdW": 0.37, "RPBE": 0.21, "range": "0.16 eV, 52% of their mean size (0.05 eV without RPBE)"}, "reaction_energy_eV": {"rev-vdW-DF2": -0.8, "r²SCAN+rVV10": -0.92, "optB88-vdW": -0.78, "RPBE": -0.97, "range": "0.19 eV, 22% of their mean size (0.14 eV without RPBE)", "signs": "agree"}, "rates": {"about": "By transition-state theory, at kT/h over the highest in free energy of the top and the two sides, with no tunnelling, diffusion or count of equivalent paths. Where two fragments meet, a constant is per site, and is to be multiplied by both coverages. The adsorbate's atoms vibrate harmonically on a rigid slab, with imaginary modes and those under 50 cm⁻¹ raised to that, which understates the entropy of what is loosely bound.", "°C": [200, 300, 400], "forward": {"rev-vdW-DF2_zero_point_change_to_the_top_eV": -0.14, "rev-vdW-DF2_prefactor_over_the_top_at_300_°C_per_s": "1.7e+13", "log10_rate_constant_per_s": {"rev-vdW-DF2": [11.2, 11.7, 12.0], "r²SCAN+rVV10": [11.3, 11.7, 12.0], "optB88-vdW": [10.7, 11.2, 11.6], "RPBE": [12.5, 12.7, 12.8], "range": [1.8, 1.5, 1.2], "range_without_RPBE": [0.6, 0.5, 0.4]}}, "backward": {"rev-vdW-DF2_zero_point_change_to_the_top_eV": -0.04, "rev-vdW-DF2_prefactor_over_the_top_at_300_°C_per_s": "9.5e+12", "log10_rate_constant_per_s": {"rev-vdW-DF2": [1.4, 3.4, 4.9], "r²SCAN+rVV10": [0.1, 2.4, 4.0], "optB88-vdW": [1.0, 3.2, 4.7], "RPBE": [0.7, 2.9, 4.5], "range": [1.3, 1.0, 0.9], "range_without_RPBE": [1.3, 1.0, 0.9]}}}, "in_rev-vdW-DF2": {"apart": {"cyclo[CCHCH(O)CHCH]*": "O to 3 Mo; C to 1 Mo (×2); C to 3 Mo (×2); H to 1 Mo", "H*": "H to 2 Mo", "cyclo[CCCH(O)CHCH]*": "O to 2 Mo; C to 1 Mo (×2); C to 4 Mo; C to 3 Mo; C to 2 Mo"}, "along_the_path": {"before": {"eV_against_the_top_on_the_structures_mesh": -0.06, "parting_C4–H5_Å": 1.19, "bonded": "O to 2 Mo; C to 1 Mo (×2); C to 2 Mo (×2); H to 1 Mo; C to 3 Mo"}, "top": {"eV_against_the_top_on_the_structures_mesh": 0.0, "parting_C4–H5_Å": 1.42, "bonded": "O to 2 Mo; C to 1 Mo (×2); C to 4 Mo; H to 1 Mo; C to 3 Mo; C to 2 Mo"}, "after": {"eV_against_the_top_on_the_structures_mesh": -0.92, "parting_C4–H5_Å": 3.01, "bonded": "O to 2 Mo; C to 1 Mo (×2); C to 4 Mo; H to 3 Mo; C to 3 Mo; C to 2 Mo"}}, "at_the_top": {"bonds_to_the_slab_Å": {"O1–Mo(s)": [2.11, 2.11], "C2–Mo(s)": [2.44], "C4–Mo(s)": [2.19, 2.29, 2.65, 2.69], "H5–Mo(s)": [1.82], "C6–Mo(s)": [2.23, 2.24, 2.46], "C7–Mo(s)": [2.29], "C9–Mo(s)": [2.42, 2.43]}, "own_bonds_Å": {"O1–C2": 1.45, "C2–C4": 1.56, "C4–C6": 1.52, "C6–C7": 1.48, "C2–C9": 1.55, "C7–C9": 1.47}, "bader_charge_e": -2.17, "bader_charges_e": {"O1": -1.08, "C2": 0.45, "C4": -0.5, "C6": -0.55, "C7": -0.19, "C9": -0.31}, "work_function_eV": {"clean": 4.45, "with_it": 4.2}, "d_band_centre_of_the_bonded_atoms_when_clean_eV": -0.19, "largest_move_of_a_slab_atom_Å": 0.24, "wavenumbers_cm-1": "788i 162 211 230 270 351 373 393 453 475 542 589 666 688 716 819 871 882 904 965 997 1032 1102 1222 1231 1241 1666 2861 3038 3056", "structure_Å": "O1 0.00 0.00 1.51; C2 -0.08 1.43 1.71; H3 0.54 1.68 2.59; C4 0.31 2.28 0.46; H5 1.71 2.34 0.69; C6 -0.51 3.56 0.53; C7 -1.58 3.30 1.51; H8 -2.07 4.08 2.09; C9 -1.55 1.89 1.92; H10 -2.01 1.58 2.86; Mo(s) -1.49 0.34 0.06; Mo(s) 0.71 -1.37 0.07; Mo(s) -1.30 3.06 -1.49; Mo(s) 0.68 1.20 -1.52; Mo(s) 1.68 3.63 -0.59; Mo(s) -0.32 5.45 -0.66; Mo(s) -3.17 2.32 0.18"}}, "run_times": ["a search for a fragment's poses with the learned potential PET-MAD (76 atoms): 486 s on 16 vCPUs (AMD EPYC).", "a search for a step's saddles with the learned potential PET-MAD (76 atoms): 630 s on 16 vCPUs (Intel Xeon).", "rev-vdW-DF2 search for a saddle and its ends in our DFT code, with the learned potential PET-MAD choosing the steps, 2 runs (76 atoms): 648 to 7,547 s each on 16 vCPUs (AMD EPYC, Intel Xeon).", "rev-vdW-DF2 relaxation of a slab in our DFT code (66 atoms): 29 s on 16 vCPUs (AMD EPYC).", "rev-vdW-DF2 single point on a slab in our DFT code, with a search for lower electronic states, 3 runs (66 to 76 atoms): 16 to 309 s each on 16 vCPUs (AMD EPYC).", "r²SCAN+rVV10 single point on a slab in our DFT code, with a search for lower electronic states, 2 runs (66 to 76 atoms): 117 to 169 s each on 16 vCPUs (AMD EPYC).", "optB88-vdW single point on a slab in our DFT code, with a search for lower electronic states, 2 runs (66 to 76 atoms): 36 to 204 s each on 16 vCPUs (AMD EPYC, Intel Xeon).", "RPBE single point on a slab in our DFT code, with a search for lower electronic states, 2 runs (66 to 76 atoms): 34 to 47 s each on 16 vCPUs (AMD EPYC).", "searches for saddles and their ends with a learned potential, and not DFT (76 atoms): 17 s on one shared H100.", "rev-vdW-DF2 force constants of an adsorbate by finite differences in our DFT code, 2 runs (76 atoms): 536 to 760 s each on 16 vCPUs (AMD EPYC, Intel Xeon)."]}